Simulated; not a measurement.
{"formula": "HfSiO4", "space_group": "I4_1/amd", "property": "lattice thermal conductivity", "of": {"temperature_K": 600}, "method": {"name": "the phonons' Boltzmann equation with three-phonon, four-phonon and isotope scattering, and wave-like tunnelling between branches, on forces from r²SCAN", "program": "The DFT code, phono3py 4.13 and FourPhonon 1.3, with our own scripts for the force constants", "known_error": "In our test of r²SCAN near 300 K on 44 crystals that are bonded in three dimensions, it lay typically 13% above single crystals' measured values and 50% above polycrystals', and one in ten was off by a factor of 2."}, "notes": ["The conductivity is a mean over directions, for the perfect lattice as it is at 0 K, whether or not that survives to this temperature.", "The force constants were fitted to the forces in 76 randomly displaced supercells, with Born charges found by perturbation theory with r²SCAN.", "The strongest bonds set the cubic forces' share, which says little of a loosely held atom.", "The carriers' medians are weighted by the heat that each mode carries, and that of the free path needn't be the product of the other two. These medians follow whichever modes still carry the heat, so more scattering can raise them.", "Branches are counted from the lowest at each wavevector.", "The phonons' mesh has 686 wavevectors, and a listed mode's share of the heat is that of all its equivalent wavevectors together. The modes nearest Γ also stand for the longer waves that the mesh misses, so their shares, and those of the lowest frequencies, depend on the mesh.", "Tunnelling between branches is in the conductivity, and is left out of the shares of the heat and of the medians. Tunnelling isn't calculated again for any figure in grains, with one isotope or without four-phonon scattering.", "The grains' walls are taken to scatter every phonon.", "Wavevectors q are in the reciprocal axes of the conventional cell.", "The values leave out spin–orbit coupling.", "The remaining notes are on the crystal's structure and ground state.", "The gap in r²SCAN is typically 20 to 30% too narrow, by our tests."], "values": {"conductivity_W_per_m_K": 9.5, "conductivity_by_axis_W_per_m_K": {"a": 9.1, "b": 9.1, "c": 10}, "isotopically_pure_conductivity_W_per_m_K": 9.5, "conductivity_in_100_nm_grains_W_per_m_K": 6.6, "lattice_thermal_diffusivity_mm2_per_s": 2.8, "isochoric_heat_capacity_MJ_per_m3_K": 3.37, "heat_carriers": {"median_free_path_nm": 34, "median_speed_km_per_s": 3.6, "median_lifetime_ps": 9.6, "percent_of_heat_capacity_that_carries_half_the_heat": 0.99}, "frequency_below_which_heat_is_carried_cm-1": {"50%": 83, "90%": 289}, "percent_of_heat_by_frequency_cm-1": {"0 to 50": 17, "50 to 100": 46, "100 to 150": 15, "150 to 200": 6, "200 to 250": 5, "250 to 300": 2, "300 to 350": 1, "350 to 400": 2, "400 to 450": 1, "450 to 500": 1, "over 500": 5}, "percent_of_heat_by_branch": {"1": 34, "2": 22, "3": 21, "4": 1, "5": 2, "6": 2, "7 to 36": 18}, "modes_that_carry_the_most_heat": [{"branch": 1, "at": "q = (1/7, 0, 0)", "equivalent_wavevectors": 4, "frequency_cm-1": 20, "speed_km_per_s": 2.6, "lifetime_ps": 190, "percent_of_heat": 4.9}, {"branch": 3, "at": "q = (1/7, 0, 1/7)", "equivalent_wavevectors": 8, "frequency_cm-1": 83, "speed_km_per_s": 7.2, "lifetime_ps": 11, "percent_of_heat": 3.7}, {"branch": 1, "at": "q = (1/7, 0, 1/7)", "equivalent_wavevectors": 8, "frequency_cm-1": 38, "speed_km_per_s": 3.6, "lifetime_ps": 39, "percent_of_heat": 3.5}, {"branch": 3, "at": "q = (1/7, 0, 0)", "equivalent_wavevectors": 4, "frequency_cm-1": 57, "speed_km_per_s": 7.6, "lifetime_ps": 15, "percent_of_heat": 3.1}, {"branch": 3, "at": "q = (0, 0, 1/7)", "equivalent_wavevectors": 2, "frequency_cm-1": 67, "speed_km_per_s": 8.1, "lifetime_ps": 22, "percent_of_heat": 2.9}, {"branch": 3, "at": "q = (1/7, 1/7, 1/7)", "equivalent_wavevectors": 8, "frequency_cm-1": 92, "speed_km_per_s": 6.6, "lifetime_ps": 9.9, "percent_of_heat": 2.5}, {"branch": 2, "at": "q = (1/7, 0, 0)", "equivalent_wavevectors": 4, "frequency_cm-1": 29, "speed_km_per_s": 4.0, "lifetime_ps": 38, "percent_of_heat": 2.2}, {"branch": 3, "at": "q = (1/7, 1/7, 0)", "equivalent_wavevectors": 4, "frequency_cm-1": 66, "speed_km_per_s": 6.2, "lifetime_ps": 17, "percent_of_heat": 2.1}], "heat_capacity_weighted_anharmonic_linewidth_percent_of_frequency": 2.1, "cubic_forces_at_classical_thermal_displacements_percent_of_harmonic": 17, "four_phonon_percent_of_heat_carrying_phonons_scattering": 7, "tunnelling_percent_of_conductivity": 5}, "structure": {"origin_choice": 2, "cell": {"a": 6.582, "c": 5.971}, "sites": [["Hf", "4a", 0, 0.75, 0.125], ["Si", "4b", 0, 0.25, 0.375], ["O", "16h", 0, 0.0654, 0.1949]], "relaxed_in": "r²SCAN", "starting_structure": "a measured one from the Crystallography Open Database"}, "ground_state": {"method": "r²SCAN", "program": "dft", "energy_above_hull_meV_per_atom": 0, "magnetic_order": "none"}, "notes_on_the_results": {"notes": ["The conductivity would be 8% higher without four-phonon scattering, and 1% higher in the relaxation-time approximation.", "Our own correction for the longest sound waves, which phono3py's mesh samples poorly, gives 13% of the conductivity.", "A separate calculation of its harmonic spectrum, by frozen waves, found no imaginary mode at its own wavevectors."]}, "run_times": {"this_property": ["Drawing of randomly displaced supercells: 2 s on 4 vCPUs (AMD EPYC).", "r²SCAN single point, 32 runs: from 10 s (60 atoms, 2×2×2 k-mesh) to 25 s (60 atoms, 12 k-points) on 16 vCPUs, summing to 9.0 min.", "r²SCAN single point, 48 runs: from 19 s (36 atoms, 2×2×2 k-mesh) to 56 s (60 atoms, 6 k-points) on 4 vCPUs, summing to 28 min.", "r²SCAN DFPT permittivity and Born charges with their ground state (12 atoms, 4×4×4 k-mesh): 58 s on 4 vCPUs (AMD EPYC).", "phono3py and FourPhonon, phonon Boltzmann transport with three-phonon scattering and randomly sampled four-phonon processes, after a fit of force constants to given forces (12 atoms, 686 three-phonon q-points): 2.4 min on 16 vCPUs (Intel Xeon).", "Together these used 4.9 vCPU-hours."]}}